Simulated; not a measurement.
{"formula": "TmCuSn", "space_group": "P6_3/mmc", "property": "phonon-limited electrical resistivity", "method": {"name": "An attempt at harmonic phonons and their coupling to the electrons by linear response in r²SCAN, without spin–orbit coupling", "program": "our DFT code", "known_error": "In our tests, several metals that have been made had an imaginary phonon in PBEsol, and of the 48 that didn't, three had one in r²SCAN."}, "notes": ["The remaining notes are on the crystal's structure and ground state.", "A real form can lie above another if it is made at high pressure or temperature. DFT can also misrank two forms, as r²SCAN puts rutile above anatase, and hcp Co above bcc.", "Tm is calculated as trivalent, with its 4f electrons held in the core, so their moment and levels are left out. Its PAW file is pslibrary's, regenerated with an added f projector that was set by agreement with VASP.", "The ground state's values with spin–orbit coupling are our DFT code's without it, plus the changes that VASP finds in r²SCAN, since our DFT code can't add it with our PAW files that hold 4f electrons in the core."], "structure": {"cell": {"a": 4.448, "c": 7.311}, "sites": [["Tm", "2a", 0, 0, 0], ["Cu", "2c", "1/3", "2/3", 0.25], ["Sn", "2d", "1/3", "2/3", 0.75]], "relaxed_in": "r²SCAN", "starting_structure": "a calculated one from the Materials Project"}, "values": {"resistivity_300K_microohm_cm": null}, "ground_state": {"method": "r²SCAN", "program": "our DFT code", "energy_above_hull_meV_per_atom": 87, "magnetic_order_without_4f_moments": "none"}, "notes_on_the_results": {"notes": ["No value is given. In r²SCAN it has an imaginary harmonic phonon, of 13.6i meV at Γ. The crystal may distort, or be held by its atoms' own motion, or the functional may be wrong. In that phonon, Cu has 83% of the atoms' mean square displacement and Sn 17%. That displacement is 100% along c. Of the mean square motion between Cu and its nearest neighbours (Sn), nearly all is across the bonds.", "The remaining notes are on the crystal's structure and ground state.", "The crystal lies 87 meV per atom above another structure of this formula, one built by analogy with a form of TmAuSn, in space group F-43m."]}, "run_times": {"this_property": ["Our DFT code, r²SCAN single point, 2 runs (6 atoms): 5 s (100 k-points) and 8 s (847 k-points) on 4 vCPUs (AMD EPYC).", "Our DFT code, r²SCAN relaxation (6 atoms, 405 k-points, 4 steps): 13 s on 4 vCPUs (Intel Xeon).", "Our DFT code, r²SCAN DFPT electron–phonon coupling with its ground state, Boltzmann resistivity and Eliashberg equations, stopped early after an imaginary phonon (6 atoms, 144 k-points, 18-point q-mesh): 83 s on 16 vCPUs (AMD EPYC).", "Together these used 24 vCPU-minutes."]}}